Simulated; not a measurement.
{"case": "Ru in place of Ni at the interface of NiSi(100) on Si(111)", "method": "The results below are calculated by density functional theory, and not measured. Each follows the name of its functional. The learned potential PET-MAD relaxed 159 starting structures. From its lowest and displacements of the best, r²SCAN in our DFT code (PAW, 500 eV, Gaussian smearing of 0.1 eV) relaxed 17 to 0.02 eV/Å on a shifted 3×2 k-mesh, and gave the listed sites' values on 6×4. The slab has a dipole correction. Its two ends are held, at the distance that PET-MAD's relaxation or else the clean cell gave, unless r²SCAN's stress across it was over 0.3 GPa and so reset that. HSE06, also in our DFT code, ran on the whole cell at r²SCAN's structures. Its value is its difference from r²SCAN on 3×2, added to r²SCAN's. Taking that on 2×1 instead moves the energies and shifts that are given by up to 0.06 eV. For 2 of HSE06's sites our DFT code warned that a state with a gap or unpaired electrons might lie lower, which wasn't pursued. Band edges are the bulk crystal's in the same functional, placed in the cell by the potential at its atoms. For the lower density, only each region's lowest site, and any undistorted rival of a distorted one, were relaxed again by r²SCAN in a wider cell, with spin where they had it and values on 3×3. The meshes leave a change of under about 0.03 eV between the densities unresolved. A site has spin only where a moment is given. Nothing has spin–orbit coupling.", "check_against_measurements": "This method failed its check against measurements: r²SCAN missed 14 segregation and partition energies at silicides and germanides by 0.46 eV (root mean square), against 0.28 eV for guessing zero, though nearly all of those rest on one study each and about half weren't at equilibrium. Its shifts at the lowest site missed 22 measured changes in the effective barrier, mostly at unknown densities of dopant, by 0.26 eV, against 0.29 eV for guessing no change, and had the right sign for only 11 of the 15 that were 0.1 eV or more. No measurement tested the segregation energy from the semiconductor's interior, which site is lowest, the barriers themselves, or any value in HSE06 or at the lower density.", "numerical_checks": "In 24 cases at contacts, r²SCAN single points in VASP came within 0.08 eV of our DFT code's for one segregation energy each and any shift, and a finer k-mesh moved those by up to 0.04 eV. A longer search found no lower site for that energy but for a form of Se in Si that only a dense sheet can take. A slab thinner by a fifth moved four dopants' energies at one contact by up to 0.07 eV from the semiconductor's interior and 0.13 eV from the metal's.", "limits": "This is one ordered interface at 0 K, with one dopant atom in each cell. It has no steps, dislocations, vacancies, clusters or second phases, which can dominate a real sample, and nothing tests whether so much of the dopant would dissolve.", "interface": "Calculated figures here are r²SCAN's, unless another method is named. NiSi (MnP type, space group Pnma, with a = 5.11, b = 3.35 and c = 5.57 Å before straining) is laid with its (100) face on Si(111), and its [0 0 1] direction along the semiconductor's [1 −1 0]. The semiconductor has r²SCAN's own lattice, and the contact is strained to fit it, by +3.7% along that direction and −0.4% across it. That leaves it under a mean tension of 3.4 GPa, which a relaxed film lacks. That stress lowers a dopant's energy inside the contact by about 0.11 eV for each 5 Å³ that it adds, and does the opposite for one that shrinks the crystal. This orientation was picked because it fits a small cell, and needn't be the one in which a real film grows. The Si ends in a plane of 4 Si (a whole one has 6). The next plane has 6 Ni, and the one over it 4 Si. The bonds from the semiconductor to the contact, up to 1.2 times the sum of the covalent radii, are 22 Si–Ni of 2.15 to 2.81 Å and 8 Si–Si of 2.48 to 2.66 Å. The slab has 29 Å of the semiconductor under 15 Å of the contact. The contact's far face is held on the strained crystal's sites, and is bare. Hydrogen closes every bond of the semiconductor's far face. The learned potential PET-MAD searched over where each crystal ends and how the two lie, with single atoms of Ni and Si added or removed, and r²SCAN relaxed 10 of its lowest structures. The lowest of those was taken. Short anneals with that potential then found no lower arrangement of the same atoms. The search may have missed a lower structure, and kept only abrupt ones, so any mixing or further reaction of the two crystals is left out. The structure wasn't compared with a measured one.", "definitions": "The segregation energy is that of the cell with Ru on the lowest site found at the interface, less that with it on the lowest found in one side's interior, both in place of Ni. It is negative where the dopant prefers the interface, which reaches from about 2.2 Å under the boundary to 3.5 Å over it. The boundary is the height at which Si, below, meets NiSi. The energies in sites count from that lowest site at the interface. Every cell is neutral and has one dopant, so in an interior too the dopants form a sheet. Its carriers can pass to the other side, 1 to 2 nm away, so that reference isn't a bulk crystal's at a set Fermi level. The shift is the doped cell's barrier for electrons less the clean cell's, from the electrostatic potential at the deep atoms of each side, so that it includes any band bending in the first 1 to 2 nm. The barrier for holes changes by as much the other way. A barrier lies between the Fermi level and a band edge of bulk Si, and is negative where the Fermi level is in that band. Ru was also tried in place of Si or as an interstitial, with DFT only where the potential put that near the lowest. Sites that replace different atoms are compared at the chemical potentials that the crystals Si and NiSi set.", "warnings": ["In r²SCAN the fit leaves NiSi under a mean tension of 3.4 GPa, which can move a misfitting dopant's energy there by tenths of an eV from a relaxed film's."], "dopant_density_in_1e14_per_cm2": 1.3, "segregation_energy_eV": {"from the interior of NiSi": {"r2SCAN": -0.42, "HSE06": -0.35}}, "electron_barrier_shift_eV": {"r2SCAN": 0.1, "HSE06": 0.12}, "lowest_site_at_the_interface": {"relaxed_in": "r2SCAN", "place": "the first atomic layer of NiSi", "sort": "in place of Ni", "height_over_the_boundary_A": 0.3, "neighbours": "6 Si at 2.36 to 2.44 Å and 3 Ni at 2.73 to 2.78 Å", "replaces_atom": 123}, "barriers_eV": {"r2SCAN": {"clean": {"for electrons": 0.28, "for holes": 0.49}, "doped": {"for electrons": 0.38, "for holes": 0.39}}, "HSE06": {"clean": {"for electrons": 0.46, "for holes": 0.69}, "doped": {"for electrons": 0.58, "for holes": 0.57}}}, "at_a_lower_density_in_r2SCAN": {"dopant_density_in_1e14_per_cm2": 0.65, "segregation_energy_eV": {"from the interior of NiSi": -0.48}, "electron_barrier_shift_eV": 0.05, "neighbours_at_the_interface": "6 Si at 2.35 to 2.45 Å and 3 Ni at 2.75 to 2.79 Å"}, "over_all_sorts_of_site_in_r2SCAN": {"lowest_sort": {"at the interface": "in place of Ni", "inside Si": "in place of Si", "inside NiSi": "in place of Ni"}, "segregation_energy_eV": {"from the interior of Si": -2.69, "from the interior of NiSi": -0.42}, "electron_barrier_shift_eV": 0.1}, "sites": [{"relaxed_in": "r2SCAN", "place": "the interior of Si", "sort": "in place of Si", "height_over_the_boundary_A": -15.9, "neighbours": "4 Si at 2.31 to 2.32 Å", "replaces_atom": 51, "counts_as_the_interface": false, "energy_eV": {"r2SCAN": 2.69}}, {"relaxed_in": "r2SCAN", "place": "the first atomic layer of NiSi", "sort": "in place of Ni", "height_over_the_boundary_A": 0.3, "neighbours": "6 Si at 2.36 to 2.44 Å and 3 Ni at 2.73 to 2.78 Å", "replaces_atom": 123, "counts_as_the_interface": true, "energy_eV": {"r2SCAN": 0.0, "HSE06": 0.0}, "electron_barrier_shift_eV": {"r2SCAN": 0.1, "HSE06": 0.12}}, {"relaxed_in": "r2SCAN", "place": "the fourth atomic layer of NiSi", "sort": "in place of Ni", "height_over_the_boundary_A": 2.7, "neighbours": "7 Si at 2.34 to 2.74 Å and 3 Ni at 2.83 to 2.85 Å", "replaces_atom": 115, "largest_move_of_another_atom_A": 0.7, "counts_as_the_interface": true, "energy_eV": {"r2SCAN": 0.21}, "electron_barrier_shift_eV": {"r2SCAN": -0.02}}, {"relaxed_in": "r2SCAN", "place": "the fourth atomic layer of NiSi", "sort": "in place of Ni", "height_over_the_boundary_A": 2.9, "neighbours": "6 Si at 2.35 to 2.43 Å and 3 Ni at 2.72 to 2.85 Å", "replaces_atom": 115, "counts_as_the_interface": true, "energy_eV": {"r2SCAN": 0.23}, "electron_barrier_shift_eV": {"r2SCAN": 0.04}}, {"relaxed_in": "r2SCAN", "place": "the fourth atomic layer of NiSi", "sort": "in place of Ni", "height_over_the_boundary_A": 3.0, "neighbours": "6 Si at 2.34 to 2.46 Å and 4 Ni at 2.73 to 2.87 Å", "replaces_atom": 117, "counts_as_the_interface": true, "energy_eV": {"r2SCAN": 0.28}, "electron_barrier_shift_eV": {"r2SCAN": 0.04}}, {"relaxed_in": "r2SCAN", "place": "the interior of NiSi", "sort": "in place of Ni", "height_over_the_boundary_A": 8.0, "neighbours": "6 Si at 2.32 to 2.42 Å and 4 Ni at 2.66 to 2.82 Å", "replaces_atom": 179, "counts_as_the_interface": false, "energy_eV": {"r2SCAN": 0.42, "HSE06": 0.35}}], "change_in_an_electrons_potential_energy": {"about": "In r²SCAN, with the dopant on that lowest site: the median over the other atoms in slices of 4 Å, against the deep atoms of Si.", "height_over_the_boundary_A": [-29, -26, -23, -19, -14, -10, -6, -2, 2, 6, 10, 14], "eV": [0.0, 0.0, 0.0, 0.0, 0.0, 0.0, 0.01, 0.03, -0.05, -0.09, -0.1, -0.1]}, "structures": {"about": "Cartesian positions in Å, both relaxed in r²SCAN. The doped one has the lowest site at the interface, and began from PET-MAD's relaxed structure. Atoms count from 1.", "cell": [[0.0, 6.6678, 0.0], [-11.5489, 0.0, 0.0], [0.0, 0.0, 59.4635]], "boundary_z": 37.25, "held_atoms": [1, 2, 8, 9, 15, 16, 22, 23, 29, 30, 36, 37, 43, 44, 45, 46, 47, 48, 172, 176, 177, 178, 188, 192, 193, 194, 204, 208, 209, 210, 220, 224, 225, 226], "clean": ["Si -1.926 3.336 7.995", "Si -0.001 4.447 8.755", "Si 0.000 4.446 11.110", "Si -9.624 5.557 11.896", "Si -9.624 5.556 14.252", "Si -7.699 -0.001 15.038", "Si -7.698 -0.002 17.395", "Si -3.851 0.001 7.995", "Si -1.926 1.113 8.755", "Si -1.925 1.112 11.109", "Si 0.000 2.223 11.896", "Si 0.001 2.222 14.252", "Si -9.623 3.333 15.038", "Si -9.623 3.333 17.395", "Si -9.625 3.336 7.995", "Si -7.700 4.447 8.755", "Si -7.699 4.446 11.110", "Si -5.774 5.557 11.896", "Si -5.774 5.556 14.252", "Si -3.849 -0.001 15.038", "Si -3.848 -0.001 17.395", "Si -0.001 0.001 7.995", "Si -9.625 1.113 8.754", "Si -9.624 1.112 11.109", "Si -7.699 2.223 11.896", "Si -7.699 2.222 14.253", "Si -5.774 3.333 15.038", "Si -5.773 3.333 17.395", "Si -5.776 3.336 7.995", "Si -3.851 4.446 8.755", "Si -3.850 4.446 11.110", "Si -1.925 5.557 11.896", "Si -1.924 5.556 14.253", "Si 0.001 -0.001 15.039", "Si 0.001 -0.001 17.396", "Si -7.700 0.001 7.995", "Si -5.776 1.113 8.754", "Si -5.775 1.112 11.109", "Si -3.850 2.223 11.896", "Si -3.849 2.222 14.252", "Si -1.924 3.333 15.038", "Si -1.923 3.332 17.395", "H -1.925 3.336 6.500", "H -3.851 0.001 6.500", "H -9.625 3.336 6.500", "H -0.001 0.001 6.500", "H -5.775 3.336 6.500", "H -7.700 0.001 6.500", "Si -5.773 1.109 18.181", "Si -5.772 1.109 20.538", "Si -3.848 2.220 21.323", "Si -3.848 2.220 23.680", "Si -1.922 3.327 24.465", "Si -1.921 3.324 26.821", "Si 0.000 4.438 27.602", "Si -0.004 4.434 29.955", "Si -9.640 5.555 30.729", "Si -7.698 4.443 18.182", "Si -7.697 4.443 20.540", "Si -5.771 5.554 21.324", "Si -5.770 5.553 23.682", "Si -3.845 -0.002 24.468", "Si -3.843 -0.001 26.825", "Si -1.919 1.106 27.626", "Si -1.918 1.105 29.992", "Si -11.525 2.216 30.754", "Si -1.923 1.110 18.182", "Si -1.922 1.109 20.540", "Si 0.003 2.220 21.324", "Si 0.005 2.219 23.682", "Si -9.619 3.332 24.468", "Si -9.617 3.333 26.825", "Si -7.693 4.440 27.626", "Si -7.692 4.438 29.992", "Si -5.751 5.550 30.754", "Si -3.848 4.444 18.181", "Si -3.847 4.443 20.538", "Si -1.922 5.553 21.325", "Si -1.921 5.552 23.683", "Si 0.003 -0.003 24.470", "Si 0.004 -0.003 26.828", "Si -9.615 1.109 27.602", "Si -9.611 1.109 29.956", "Si -7.690 2.209 30.774", "Si -9.622 1.110 18.181", "Si -9.621 1.109 20.538", "Si -7.697 2.220 21.325", "Si -7.696 2.219 23.683", "Si -5.772 3.331 24.470", "Si -5.771 3.331 26.828", "Si -3.840 4.443 27.602", "Si -3.836 4.443 29.956", "Si -1.916 5.542 30.774", "Si 0.001 4.443 18.181", "Si 0.002 4.443 20.538", "Si -9.623 5.554 21.323", "Si -9.622 5.554 23.680", "Si -7.696 6.661 24.465", "Si -7.695 6.658 26.821", "Si -5.774 1.105 27.602", "Si -5.779 1.100 29.955", "Si -3.865 2.221 30.729", "Si -5.723 5.563 33.114", "Si -3.809 0.041 33.926", "Si -3.752 0.102 36.298", "Si -1.905 5.570 33.146", "Si -11.536 0.029 33.949", "Si -0.270 6.629 36.321", "Si -9.557 1.092 36.722", "Si -3.871 2.226 33.078", "Si -1.921 3.293 33.814", "Si -2.035 2.797 36.078", "Si -0.111 4.288 36.748", "Ni -4.299 2.377 37.747", "Ni -4.572 5.535 40.180", "Ni -4.883 6.060 42.744", "Ni -4.939 2.685 40.264", "Si -5.640 4.165 38.643", "Si -2.778 2.322 39.476", "Si -3.789 4.122 41.840", "Si -6.638 5.790 41.185", "Ni -4.554 2.147 42.814", "Ni -7.732 4.339 37.552", "Ni -7.701 0.414 38.001", "Ni -7.431 3.785 40.186", "Ni -7.772 4.379 42.744", "Ni -7.734 1.077 40.351", "Si -8.592 2.424 38.637", "Si -5.672 0.736 39.204", "Si -6.658 2.459 41.898", "Si -9.557 4.107 41.176", "Ni -7.460 0.475 42.821", "Si -11.497 2.229 33.114", "Si -9.583 3.375 33.926", "Si -9.526 3.436 36.298", "Si -7.679 2.236 33.146", "Si -5.762 3.363 33.949", "Si -6.045 3.295 36.321", "Si -3.783 4.426 36.722", "Si -9.645 5.560 33.078", "Si -7.696 6.626 33.814", "Si -7.810 6.131 36.078", "Si -5.885 0.954 36.748", "Ni -10.074 5.711 37.747", "Ni -10.347 2.201 40.180", "Ni -10.658 2.727 42.744", "Ni -10.714 6.019 40.264", "Si -11.414 0.832 38.643", "Si -8.553 5.656 39.475", "Si -9.564 0.789 41.840", "Si -0.864 2.457 41.185", "Ni -10.329 5.480 42.814", "Ni -1.957 1.005 37.552", "Ni -1.926 3.748 38.001", "Ni -1.656 0.451 40.186", "Ni -1.997 1.046 42.744", "Ni -1.960 4.411 40.351", "Si -2.818 5.757 38.637", "Si -11.446 4.070 39.204", "Si -0.883 5.793 41.898", "Si -3.782 0.774 41.176", "Ni -1.685 3.809 42.821", "Ni -7.444 3.816 45.297", "Ni -7.772 4.391 47.810", "Ni -7.776 1.056 45.346", "Si -8.560 2.419 43.704", "Si -5.678 0.750 44.392", "Si -6.656 2.450 46.931", "Si -9.545 4.122 46.233", "Ni -7.448 0.480 47.877", "Ni -7.434 3.799 50.319", "Ni -7.769 4.382 52.898", "Ni -7.778 1.063 50.393", "Si -8.561 2.415 48.752", "Si -5.670 0.744 49.481", "Si -6.653 2.451 52.013", "Si -9.540 4.118 51.316", "Ni -7.439 0.478 52.964", "Ni -4.559 5.482 45.276", "Ni -4.886 6.061 47.808", "Ni -4.886 2.722 45.352", "Si -5.673 4.082 43.699", "Si -2.786 2.410 44.392", "Si -3.771 4.124 46.928", "Si -6.659 5.791 46.233", "Ni -4.556 2.151 47.876", "Ni -4.547 5.467 50.323", "Ni -4.881 6.049 52.898", "Ni -4.890 2.730 50.392", "Si -5.669 4.084 48.750", "Si -2.783 2.410 49.483", "Si -3.766 4.118 52.013", "Si -6.653 5.785 51.316", "Ni -4.552 2.145 52.964", "Ni -10.333 2.148 45.276", "Ni -10.661 2.727 47.808", "Ni -10.661 6.056 45.352", "Si -11.448 0.748 43.699", "Si -8.561 5.744 44.392", "Si -9.546 0.790 46.928", "Si -0.884 2.457 46.233", "Ni -10.331 5.485 47.876", "Ni -10.322 2.133 50.323", "Ni -10.656 2.715 52.898", "Ni -10.665 6.064 50.392", "Si -11.443 0.750 48.750", "Si -8.557 5.744 49.483", "Si -9.540 0.784 52.013", "Si -0.879 2.451 51.316", "Ni -10.326 5.479 52.964", "Ni -1.670 0.482 45.297", "Ni -1.997 1.058 47.810", "Ni -2.001 4.390 45.346", "Si -2.786 5.753 43.704", "Si -11.452 4.084 44.392", "Si -0.882 5.784 46.931", "Si -3.770 0.788 46.233", "Ni -1.674 3.814 47.878", "Ni -1.659 0.465 50.319", "Ni -1.994 1.048 52.898", "Ni -2.004 4.397 50.393", "Si -2.786 5.749 48.752", "Si -11.445 4.078 49.481", "Si -0.879 5.785 52.013", "Si -3.766 0.784 51.316", "Ni -1.665 3.812 52.964"], "doped": ["Si -1.926 3.336 7.924", "Si -0.001 4.447 8.684", "Si 0.003 4.446 11.040", "Si -9.621 5.557 11.827", "Si -9.618 5.556 14.185", "Si -7.693 -0.001 14.972", "Si -7.690 -0.001 17.330", "Si -3.851 0.001 7.925", "Si -1.926 1.113 8.684", "Si -1.922 1.112 11.040", "Si 0.003 2.223 11.827", "Si 0.006 2.222 14.185", "Si -9.618 3.333 14.972", "Si -9.614 3.333 17.330", "Si -9.625 3.336 7.924", "Si -7.700 4.447 8.685", "Si -7.697 4.446 11.040", "Si -5.771 5.557 11.828", "Si -5.768 5.556 14.185", "Si -3.843 -0.001 14.972", "Si -3.840 -0.001 17.330", "Si -0.001 0.001 7.924", "Si -9.625 1.113 8.683", "Si -9.621 1.112 11.039", "Si -7.696 2.223 11.827", "Si -7.693 2.222 14.185", "Si -5.768 3.333 14.972", "Si -5.765 3.333 17.330", "Si -5.775 3.336 7.924", "Si -3.851 4.446 8.685", "Si -3.847 4.446 11.040", "Si -1.922 5.557 11.827", "Si -1.919 5.556 14.185", "Si 0.006 0.000 14.972", "Si 0.010 -0.001 17.330", "Si -7.700 0.001 7.924", "Si -5.776 1.113 8.684", "Si -5.772 1.112 11.040", "Si -3.847 2.223 11.828", "Si -3.844 2.222 14.185", "Si -1.918 3.333 14.972", "Si -1.915 3.332 17.330", "H -1.925 3.336 6.429", "H -3.851 0.001 6.430", "H -9.625 3.336 6.429", "H -0.001 0.001 6.429", "H -5.775 3.336 6.429", "H -7.700 0.001 6.429", "Si -5.765 1.110 18.117", "Si -5.762 1.109 20.475", "Si -3.837 2.220 21.262", "Si -3.834 2.220 23.620", "Si -1.907 3.326 24.406", "Si -1.904 3.322 26.764", "Si 0.015 4.438 27.549", "Si 0.013 4.432 29.905", "Si -9.623 5.555 30.682", "Si -7.689 4.443 18.117", "Si -7.686 4.443 20.476", "Si -5.760 5.553 21.262", "Si -5.757 5.553 23.620", "Si -3.831 -0.003 24.406", "Si -3.827 -0.004 26.763", "Si -1.904 1.101 27.565", "Si -1.901 1.095 29.930", "Si -11.515 2.210 30.694", "Si -1.915 1.109 18.118", "Si -1.912 1.109 20.477", "Si 0.015 2.220 21.262", "Si 0.019 2.219 23.621", "Si -9.606 3.332 24.409", "Si -9.602 3.333 26.769", "Si -7.678 4.443 27.566", "Si -7.674 4.445 29.931", "Si -5.728 5.548 30.699", "Si -3.839 4.443 18.117", "Si -3.836 4.443 20.475", "Si -1.911 5.553 21.263", "Si -1.907 5.551 23.622", "Si 0.017 -0.004 24.409", "Si 0.020 -0.005 26.768", "Si -9.600 1.108 27.546", "Si -9.594 1.108 29.902", "Si -7.669 2.216 30.702", "Si -9.614 1.110 18.117", "Si -9.610 1.109 20.475", "Si -7.686 2.220 21.263", "Si -7.682 2.220 23.622", "Si -5.758 3.331 24.411", "Si -5.754 3.331 26.771", "Si -3.822 4.442 27.546", "Si -3.815 4.440 29.902", "Si -1.897 5.538 30.732", "Si 0.010 4.443 18.116", "Si 0.013 4.442 20.474", "Si -9.611 5.554 21.261", "Si -9.609 5.553 23.619", "Si -7.683 6.662 24.404", "Si -7.680 6.660 26.761", "Si -5.756 1.103 27.544", "Si -5.756 1.099 29.898", "Si -3.840 2.217 30.673", "Si -5.699 5.554 33.060", "Si -3.792 0.036 33.881", "Si -3.754 0.088 36.260", "Si -1.884 5.561 33.112", "Si -11.516 0.025 33.919", "Si -0.283 6.615 36.303", "Si -9.560 1.076 36.669", "Si -3.849 2.220 33.023", "Si -1.903 3.280 33.785", "Si -2.077 2.780 36.059", "Si -0.090 4.285 36.718", "Ni -4.259 2.386 37.699", "Ni -4.571 5.528 40.176", "Ni -4.888 6.060 42.739", "Ni -4.926 2.700 40.248", "Si -5.627 4.158 38.605", "Si -2.775 2.319 39.454", "Si -3.788 4.123 41.831", "Si -6.641 5.805 41.170", "Ni -4.557 2.144 42.807", "Ru -7.749 4.398 37.534", "Ni -7.716 0.422 37.967", "Ni -7.439 3.801 40.229", "Ni -7.770 4.382 42.729", "Ni -7.758 1.075 40.343", "Si -8.566 2.427 38.586", "Si -5.696 0.746 39.189", "Si -6.656 2.454 41.880", "Si -9.569 4.105 41.172", "Ni -7.455 0.477 42.822", "Si -11.491 2.215 33.053", "Si -9.579 3.355 33.847", "Si -9.522 3.404 36.204", "Si -7.656 2.249 33.066", "Si -5.733 3.352 33.899", "Si -6.060 3.270 36.258", "Si -3.774 4.423 36.690", "Si -9.624 5.559 33.036", "Si -7.664 6.653 33.728", "Si -7.793 6.175 35.982", "Si -5.875 0.956 36.729", "Ni -10.146 5.754 37.798", "Ni -10.340 2.192 40.164", "Ni -10.665 2.727 42.744", "Ni -10.721 6.035 40.292", "Si -11.443 0.833 38.644", "Si -8.560 5.662 39.460", "Si -9.563 0.794 41.841", "Si -0.859 2.448 41.171", "Ni -10.337 5.478 42.813", "Ni -1.965 1.001 37.542", "Ni -1.898 3.734 37.979", "Ni -1.682 0.441 40.179", "Ni -2.003 1.046 42.734", "Ni -1.958 4.400 40.336", "Si -2.822 5.736 38.612", "Si -11.424 4.086 39.184", "Si -0.895 5.790 41.891", "Si -3.798 0.777 41.164", "Ni -1.685 3.801 42.813", "Ni -7.444 3.812 45.286", "Ni -7.773 4.391 47.810", "Ni -7.779 1.054 45.346", "Si -8.564 2.418 43.701", "Si -5.678 0.749 44.390", "Si -6.659 2.450 46.926", "Si -9.543 4.123 46.231", "Ni -7.450 0.479 47.874", "Ni -7.433 3.800 50.319", "Ni -7.768 4.382 52.898", "Ni -7.778 1.064 50.389", "Si -8.560 2.416 48.749", "Si -5.671 0.743 49.478", "Si -6.653 2.451 52.013", "Si -9.540 4.118 51.316", "Ni -7.439 0.478 52.964", "Ni -4.561 5.481 45.273", "Ni -4.887 6.060 47.804", "Ni -4.886 2.723 45.350", "Si -5.673 4.079 43.694", "Si -2.788 2.408 44.384", "Si -3.773 4.123 46.927", "Si -6.664 5.787 46.230", "Ni -4.558 2.150 47.874", "Ni -4.548 5.467 50.320", "Ni -4.881 6.049 52.898", "Ni -4.891 2.729 50.389", "Si -5.671 4.083 48.747", "Si -2.784 2.409 49.483", "Si -3.766 4.118 52.013", "Si -6.653 5.785 51.316", "Ni -4.552 2.145 52.964", "Ni -10.338 2.147 45.278", "Ni -10.661 2.726 47.805", "Ni -10.661 6.057 45.349", "Si -11.454 0.748 43.697", "Si -8.561 5.741 44.382", "Si -9.548 0.788 46.927", "Si -0.889 2.454 46.231", "Ni -10.333 5.484 47.874", "Ni -10.320 2.134 50.321", "Ni -10.656 2.715 52.898", "Ni -10.664 6.064 50.390", "Si -11.444 0.750 48.750", "Si -8.557 5.744 49.482", "Si -9.540 0.784 52.013", "Si -0.879 2.451 51.316", "Ni -10.326 5.479 52.964", "Ni -1.674 0.479 45.295", "Ni -1.998 1.057 47.810", "Ni -2.004 4.389 45.344", "Si -2.787 5.751 43.698", "Si -11.454 4.083 44.390", "Si -0.883 5.783 46.928", "Si -3.771 0.789 46.232", "Ni -1.676 3.814 47.875", "Ni -1.659 0.466 50.317", "Ni -1.994 1.048 52.898", "Ni -2.005 4.397 50.390", "Si -2.787 5.749 48.750", "Si -11.445 4.078 49.479", "Si -0.879 5.785 52.013", "Si -3.766 0.784 51.316", "Ni -1.665 3.812 52.964"]}, "run_times": ["r²SCAN relaxation in our DFT code, 20 runs (226 to 227 atoms): 261 to 1,067 s each on 16 vCPUs (AMD EPYC).", "search of the dopant's sites with the learned potential PET-MAD (226 atoms): 970 s on 16 vCPUs (AMD EPYC).", "r²SCAN single point in our DFT code, 16 runs (2 to 226 atoms): 3 to 758 s each on 16 vCPUs (AMD EPYC).", "HSE06 single point in our DFT code, 3 runs (226 atoms): 446 to 580 s each on 32 vCPUs (AMD EPYC).", "HSE06 single point in our DFT code, 3 runs (226 atoms): 370 to 417 s each on 16 vCPUs (AMD EPYC).", "r²SCAN relaxation in our DFT code, 3 runs (452 atoms): 782 to 939 s each on 32 vCPUs (AMD EPYC).", "r²SCAN single point in our DFT code, 3 runs (452 atoms): 353 to 749 s each on 32 vCPUs (AMD EPYC).", "r²SCAN band edges of a bulk crystal in our DFT code, 2 runs (2 atoms): 5 s each on 16 vCPUs (AMD EPYC).", "HSE06 band edges of a bulk crystal in our DFT code (2 atoms): 7 s on 16 vCPUs (AMD EPYC)."]}